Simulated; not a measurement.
{"formula": "Ni9ZnSi2", "space_group": "P4/mmm", "property": "orbital make-up of the electronic states", "method": {"name": "r²SCAN, with Löwdin's projections of the states", "program": "our DFT code", "known_error": "In our tests on 61 crystals, our DFT code and VASP agreed within 0.05 eV on a centre and 1 point on a share nine times in ten, but another choice of orbitals often changes a share by 10 to 60% of itself, and typically moves a centre by 0.1 eV, or by 0.3 for an early metal's d and 0.7 for a metal's p."}, "notes": ["Our DFT code projects the states on free atoms' orbitals, made orthogonal by Löwdin's method, and our own script averages over energy, so counts and shares are approximate.", "A shell's centre is the mean energy of the middle 80% of its filled states, over all its element's atoms, and its marks are the means around their 10% and 90% points. Its count includes its share of the bonds, so a formally empty shell has one too.", "In our tests against measurement (in arXiv:1505.05245 and arXiv:2007.11150), r²SCAN put the d states of Zn and Cd 1.6 to 3.2 eV too high.", "Energies are from the Fermi level, and states are counted down to −12 eV, or −17 for Zn 3d and Si 3p. A shell may have gaps between its marks, so its centre is a mean and needn't be a level. Weight in a distant band can pull a mark far out, and the centre too.", "Densities of states are of both spins, and are converged to about 5%, except beside narrow peaks and in dips. Those at the Fermi level are averaged over about 0.1 eV, so beside a steep edge they take in its tail.", "The rest of the states lies in shells that aren't named, such as most elements' outer s, or in no orbital, as between the atoms. Most metals' empty p shells aren't projected on, so their neighbours' counts and shares take in part of that weight.", "The remaining notes are on the crystal's structure and ground state.", "r²SCAN can give a metal moments that are too large, or that the real one lacks, and can choose the wrong order."], "structure": {"cell": {"a": 3.489, "c": 10.465}, "sites": [["Ni", "1a", 0, 0, 0], ["Ni", "2e", 0, 0.5, 0.5], ["Ni", "2g", 0, 0, 0.3371], ["Ni", "4i", 0, 0.5, 0.173], ["Zn", "1c", 0.5, 0.5, 0], ["Si", "2h", 0.5, 0.5, 0.3323]], "relaxed_in": "r²SCAN", "starting_structure": "a calculated one, made by putting other elements into a structure from the Materials Project or the Crystallography Open Database and relaxing it with the learned potential PET-OMat"}, "values": {"filled_shells": {"Ni 3d": {"electrons_per_atom": 8.9, "centre_eV": -2.11, "lower_mark_eV": -4.2, "upper_mark_eV": -0.7}, "Zn 3d": {"electrons_per_atom": 10.0, "centre_eV": -7.21, "lower_mark_eV": -7.4, "upper_mark_eV": -6.4}, "Si 3p": {"electrons_per_atom": 3.0, "centre_eV": -5.09, "lower_mark_eV": -7.6, "upper_mark_eV": -2.2}}, "states_at_the_fermi_level_per_eV_per_atom": 0.6, "mean_states_per_eV_per_atom_in_ranges_from_the_fermi_level": {"−1.5 to 0 eV": 1.82, "−0.3 to 0 eV": 0.58, "0 to 0.3 eV": 0.59, "0 to 1.5 eV": 0.44}, "shares_at_the_fermi_level_percent": {"Ni 3d": 86, "Si 3p": 4, "the rest": 9}, "states_at_the_fermi_level_per_eV_per_atom_of_its_element": {"Ni 3d": 0.69, "Zn 3d": 0.015, "Si 3p": 0.14}}, "ground_state": {"method": "r²SCAN", "program": "our DFT code", "energy_above_hull_meV_per_atom": 9, "magnetic_order": "ferromagnetic"}, "notes_on_the_results": {"notes": ["Within 1.5 eV of the Fermi level the density of states, per eV and atom and averaged over about 0.1 eV, is highest (2.88) at −1.35 eV. It stays above half of that from −1.88 to −0.53 eV, which reaches beyond those 1.5 eV. Within 1.5 eV of the Fermi level it is lowest (0.33) at the upper end of that range."]}, "run_times": {"this_property": ["Our DFT code, r²SCAN single point with density of states (12 atoms, 400 k-points, 2,527-point k-mesh for the density of states, spin-polarised): 57 s on 16 vCPUs (AMD EPYC)."]}}